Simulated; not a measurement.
{"formula": "TiBe12", "space_group": "I4/mmm", "property": "relaxed structure and ground state", "method": {"name": "vdW-DF2", "program": "VASP 6.6.1", "in_general": "The crystal is relaxed with density functional theory in VASP, a plane-wave PAW code, using vdW-DF2, a nonlocal van der Waals functional, with spin. DFT starts from a learned potential's guess (PET-MAD or PET-OMat) where that lies near the starting structure, and from the starting structure too where the guess goes far. A few collinear magnetic orders are tried wherever a moment survives, and the relaxation keeps the starting symmetry unless such an order lowers it. All this is at 0 K, for perfectly ordered crystals, without zero-point energy, spin–orbit coupling or a Hubbard U. VASP gives the energies, forces and stresses, and our own optimiser moves the atoms and the cell, with the stress corrected for the finite cutoff."}, "structure": {"cell": {"a": 7.311, "c": 4.129}, "sites": [["Ti", "2a", 0, 0, 0], ["Be", "8f", 0.25, 0.25, 0.25], ["Be", "8i", 0.352, 0, 0], ["Be", "8j", 0.2811, 0.5, 0]], "relaxed_in": "vdW-DF2", "starting_structure": "a calculated one from the Materials Project", "before_relaxation": {"space_group": "I4/mmm", "cell": {"a": 7.325, "c": 4.164}, "sites": [["Ti", "2a", 0, 0, 0], ["Be", "8f", 0.25, 0.25, 0.25], ["Be", "8i", 0.3508, 0, 0], ["Be", "8j", 0.2829, 0.5, 0]]}}, "values": {"volume_Å3_per_atom": 8.49, "density_g_per_cm3": 2.35, "formation_energy_eV_per_atom": -0.145, "band_gap_eV": 0.0, "magnetic_order": "none"}, "notes_on_the_results": {"notes": ["Relaxed TiBe₁₂: space group I4/mmm, 13 atoms in the primitive cell, 8.49 Å³ per atom, 2.35 g/cm³", "Neighbours: Ti has 20 Be (4 at 2.57, 8 at 2.61 and 8 at 2.78 Å). Be1 has 10 Be (2 at 2.06, 4 at 2.11 and 4 at 2.23 Å) and 2 Ti at 2.78 Å [icosahedron]. Be2 has 13 Be at 2.16 to 2.57 Å and 1 Ti at 2.57 Å. Be3 has 10 Be at 2.11 to 2.32 Å and 2 Ti at 2.61 Å [distorted icosahedron].", "Formation energy: −0.145 eV per atom, from hcp Ti (space group P6_3/mmc) and hcp Be (space group P6_3/mmc).", "Magnetism: no moments survive from a start with parallel spins.", "Band gap (vdW-DF2): none, so it is a metal. The density of states at the Fermi level, averaged over about 0.1 eV, is 0.23 per eV per atom."]}, "run_times": {"this_calculation": ["VASP, vdW-DF2 single point, 2 runs (13 atoms): 28 s (45 k-points, spin-polarised, light settings) and 55 s (500 k-points) on 16 vCPUs (Intel Xeon).", "The learned potential PET-OMat, finite-difference Hessian to precondition DFT's relaxation (13 atoms): 11 s on 4 vCPUs (AMD EPYC).", "VASP, vdW-DF2 relaxation (13 atoms, 160 k-points, 5 steps): 2.3 min on 16 vCPUs (Intel Xeon).", "VASP, vdW-DF2 single point with band energies (13 atoms, 384 k-points, bands at 140 k-points): 1.8 min on 16 vCPUs (AMD EPYC).", "Together these used 89 vCPU-minutes."]}}